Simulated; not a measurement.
{"formula": "Rb2Zn3BeF12", "space_group": "R-3m", "property": "orbital make-up of the electronic states", "method": {"name": "r²SCAN, with Löwdin's projections of the states", "program": "our DFT code", "known_error": "In our tests on 61 crystals, our DFT code and VASP agreed within 0.05 eV on a centre and 1 point on a share nine times in ten, but another choice of orbitals often changes a share by 10 to 60% of itself, and typically moves a centre by 0.1 eV, or by 0.3 for an early metal's d and 0.7 for a metal's p."}, "notes": ["Our DFT code projects the states on free atoms' orbitals, made orthogonal by Löwdin's method, and our own script averages over energy, so counts and shares are approximate.", "A shell's centre is the mean energy of the middle 80% of its filled states, over all its element's atoms, and its marks are the means around their 10% and 90% points. Its count includes its share of the bonds, so a formally empty shell has one too.", "What a shell has below the lowest energy that is counted, as in the 2s bands of N, O and F, is left out, so its count can be short.", "In our tests against measurement (in arXiv:1505.05245 and arXiv:2007.11150), r²SCAN put the d states of Zn and Cd 1.6 to 3.2 eV too high.", "Energies are from the Fermi level, and states are counted down to −12 eV, or −17 for Rb 4p and Zn 3d. A shell may have gaps between its marks, so its centre is a mean and needn't be a level. Weight in a distant band can pull a mark far out, and the centre too.", "Densities of states are of both spins, and are converged to about 5%, except beside narrow peaks and in dips. Those at the Fermi level are averaged over about 0.1 eV, so beside a steep edge they take in its tail.", "The empty d shell of Rb isn't projected on, though those of Ca, Sr and Ba are. So the other atoms' figures take in part of that weight, and can read up to about a fifth higher than they would beside one of those three.", "The rest of the states lies in shells that aren't named, such as most elements' outer s, or in no orbital, as between the atoms. Most metals' empty p shells aren't projected on, so their neighbours' counts and shares take in part of that weight.", "These states are calculated without spin–orbit coupling, which would split Rb 4p.", "The remaining notes are on the crystal's structure and ground state.", "Without a U, r²SCAN can turn an insulating oxide or halide with moments into a metal.", "r²SCAN can give a metal moments that are too large, or that the real one lacks, and can choose the wrong order."], "structure": {"cell": {"a": 7.159, "c": 16.577}, "sites": [["Rb", "6c", 0, 0, 0.365], ["Zn", "9d", 0.5, 0, 0.5], ["Be", "3a", 0, 0, 0], ["F", "18h", 0.1178, 0.8822, 0.9429], ["F", "18h", 0.1312, 0.8688, 0.1997]], "relaxed_in": "r²SCAN", "starting_structure": "a calculated one from the Alexandria database"}, "values": {"filled_shells": {"Rb 4p": {"electrons_per_atom": 6.0, "centre_eV": -7.6, "lower_mark_eV": -7.7, "upper_mark_eV": -7.5}, "Zn 3d": {"electrons_per_atom": 9.7, "centre_eV": -4.16, "lower_mark_eV": -5.5, "upper_mark_eV": -1.4}, "F 2p": {"electrons_per_atom": 5.7, "centre_eV": -2.33, "lower_mark_eV": -5.0, "upper_mark_eV": -0.8}}, "states_at_the_fermi_level_per_eV_per_atom": 0.26, "mean_states_per_eV_per_atom_in_ranges_from_the_fermi_level": {"−1.5 to 0 eV": 0.9, "−0.3 to 0 eV": 0.25, "0 to 0.3 eV": 0.3, "0 to 1.5 eV": 0.074}, "shares_at_the_fermi_level_percent": {"F 2p": 70, "Zn 3d": 28, "the rest": 2}, "states_at_the_fermi_level_per_eV_per_atom_of_its_element": {"Zn 3d": 0.44, "F 2p": 0.28}}, "ground_state": {"method": "r²SCAN", "program": "our DFT code", "energy_above_hull_meV_per_atom": 59, "magnetic_order": "ferromagnetic"}, "notes_on_the_results": {"notes": ["Within 1.5 eV of the Fermi level the density of states, per eV and atom and averaged over about 0.1 eV, is highest (1.66) at the lower end of that range. Within 1.5 eV of the Fermi level it is lowest (0.000) at the upper end of that range.", "The remaining notes are on the crystal's structure and ground state.", "The ground state's Fermi level lies about 0.4 eV below a gap of about 6.0 eV, with 2 holes between them for every 18 atoms."]}, "run_times": {"this_property": ["Our DFT code, r²SCAN single point with density of states (18 atoms, 6×6×6 k-mesh, 12×12×12 k-mesh for the density of states, spin-polarised): 1.9 min on 16 vCPUs (Intel Xeon)."]}}